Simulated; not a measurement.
{"formula": "Y5Ru2Zn", "space_group": "I4/mcm", "property": "electric field gradients and quadrupole couplings", "method": {"name": "r²SCAN", "program": "dft", "known_error": "In our tests on 74 crystals, 83 quadrupole couplings of various elements lay typically 10% from the measured ones, and within 25% four times in five, though small ones can be far off."}, "notes": ["The gradients are for atoms at rest. Vzz is the tensor's principal value of largest size. A coupling is the size of eQVzz/h, for the isotope's tabulated quadrupole moment Q (Stone, IAEA, INDC(NDS)-0833, 2021). A site's number counts its element's sites in the structure's order."], "caution": "Some of these results are doubtful; see the notes after them.", "values": {"sites": {"Y1": {"Vzz_1e21_V_per_m2": 6.69, "asymmetry": 0.0}, "Y2": {"Vzz_1e21_V_per_m2": 1.47, "asymmetry": 0.68}, "Ru": {"Vzz_1e21_V_per_m2": -5.12, "asymmetry": 0.16, "isotope": "101Ru", "quadrupole_coupling_size_MHz": 56.9, "highest_NQR_line_MHz": 17.0}, "Zn": {"Vzz_1e21_V_per_m2": 0.14, "asymmetry": 0.0, "Vzz_axis": "along c (towards a neighbouring Y)", "isotope": "67Zn", "quadrupole_coupling_size_MHz": 0.399, "highest_NQR_line_MHz": 0.12}}}, "structure": {"cell": {"a": 7.682, "c": 13.22}, "sites": [["Y", "4c", 0, 0, 0], ["Y", "16l", 0.1612, 0.6612, 0.1366], ["Ru", "8h", 0.3593, 0.8593, 0], ["Zn", "4a", 0, 0, 0.25]], "relaxed_in": "r²SCAN", "starting_structure": "a calculated one from the Alexandria database"}, "ground_state": {"method": "r²SCAN", "program": "dft", "energy_above_hull_meV_per_atom": 34, "magnetic_order": "none"}, "notes_on_the_results": {"notes": ["At Zn, a coarser mesh of k-points changes the gradient by 28%.", "At Y1, Y2 and Ru, a coarser mesh of k-points may change the gradient by up to a quarter, or by 0.04 × 10²¹ V/m² where it is small.", "The remaining notes are on the crystal's structure and ground state.", "No moments are counted, by the atomic spheres and the net moment, but the run that gives the ground state's energy is spin-polarised, which the real crystal may not be. Its spin density's absolute value adds up to 0.06 μB per atom. Other results here may be for a state without spin."]}, "run_times": {"this_property": ["r²SCAN single point with electric field gradients (16 atoms, 600 k-points): 10 s on 16 vCPUs (AMD EPYC).", "r²SCAN single point with electric field gradients (16 atoms, 245 k-points): 36 s on 4 vCPUs (Intel Xeon).", "Together these used 5.1 vCPU-minutes."]}}